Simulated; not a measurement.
{"formula": "ScFe4P2", "space_group": "P4_2/mnm", "property": "vacancy", "of": {"defect": "Fe vacancy", "charge": 0}, "method": {"name": "r²SCAN supercell, relaxed in a fixed cell", "program": "dft", "known_error": "In 25 pure metals the vacancy's energy was 0.3 eV from the measured one on average and up to 1.1 eV off; no alloy or metallic compound was checked, and of magnetic compounds only two oxides, whose O vacancies were 0.3 and 0.9 eV too high."}, "notes": ["It is in a ferromagnetic supercell of 56 atoms that repeats every 10.1 Å.", "The remaining notes are on the crystal's structure and ground state.", "r²SCAN puts the magnetic metals Cr, Fe and Co too low in energy beside many of their compounds, so one that has been made can seem unstable, most of all where that element is among its competing phases.", "r²SCAN can give a metal moments that are too large, or that the real one lacks, and can choose the wrong order."], "caution": "Some of these results are doubtful; see the notes after them.", "structure": {"cell": {"a": 7.197, "c": 3.529}, "sites": [["Sc", "2a", 0, 0, 0], ["Fe", "8i", 0.1611, 0.5863, 0], ["P", "4f", 0.2914, 0.2914, 0]], "relaxed_in": "r²SCAN", "starting_structure": "a calculated one from the Materials Project"}, "values": {"formation_energy_with_its_atom_put_in_its_element_eV": 1.13, "the_same_with_no_atom_moved_eV": 1.3, "element_as": "ferromagnetic bcc Fe (space group Im-3m)", "change_of_net_moment_muB": -2.3}, "ground_state": {"method": "r²SCAN", "program": "dft", "energy_above_hull_meV_per_atom": 19, "magnetic_order": "ferromagnetic"}, "notes_on_the_results": {"notes": ["Relaxing moves the nearest atoms: 3 P by 0.12 Å inwards on average; 6 Fe by between 0.10 Å inwards and 0.03 Å outwards.", "A learned potential (PET-OMat) gave DFT its first guess, and found no other low minimum by pushing the atoms around this vacancy.", "The crystal lies above a mixture that has elemental Fe, so Fe's chemical potential in it may be above the element's, which would raise the energy by as much."]}, "run_times": {"this_property": ["The learned potential PET-OMat, relaxations of a supercell with a vacancy (55 atoms, 1 defect position): 28 s on 16 vCPUs (AMD EPYC).", "r²SCAN relaxation in a fixed cell, 2 runs (3×3×3 k-mesh, spin-polarised): 91 s (56 atoms, 5 steps) and 3.0 min (55 atoms, 6 steps) on 16 vCPUs (Intel Xeon).", "r²SCAN single point, 3 runs (spin-polarised): from 26 s (14 atoms, 768 k-points) to 5.2 min (55 atoms, 192 k-points) on 16 vCPUs (Intel Xeon), summing to 7.5 min.", "r²SCAN single point (14 atoms, 108 k-points, spin-polarised): 16 s on 4 vCPUs (Intel Xeon).", "Together these used 3.3 vCPU-hours.", "Its runs, timed or not, include those on the perfect crystal, but not any shared ones behind its element's energy."]}}